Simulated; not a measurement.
{"formula": "Rh5Ir4Cu", "space_group": "P4/mmm", "property": "Bader charges", "method": {"name": "r²SCAN, with Bader's analysis of the density", "program": "our DFT code", "known_error": "In our tests on over 100 crystals, our DFT code's and VASP's mean charges of an element differed by 0.01 e in the median, and by about 0.3 e at most, in perchlorates, where our DFT code's match a calculation with all the electrons."}, "notes": ["Sites are numbered by element in the order of the structure's list, and are given only where an element's atoms differ by 0.05 e or more.", "A Bader charge is not an oxidation state: in a salt it's usually smaller, and in an alloy it also counts how the atoms share the space.", "Our own script averages the atoms' charges, and gives any maximum of the density on a bond between two like atoms of a non-metal or metalloid to those atoms.", "Electrons between the atoms, as in an electride, count as an atom's unless the density has a maximum there.", "The values leave out spin–orbit coupling."], "structure": {"cell": {"a": 2.7, "c": 18.821}, "sites": [["Rh", "1a", 0, 0, 0], ["Rh", "2g", 0, 0, 0.2037], ["Rh", "2g", 0, 0, 0.4042], ["Ir", "2h", 0.5, 0.5, 0.1014], ["Ir", "2h", 0.5, 0.5, 0.3059], ["Cu", "1d", 0.5, 0.5, 0.5]], "relaxed_in": "r²SCAN", "starting_structure": "a calculated one from the Alexandria database"}, "values": {"mean_charges_e": {"Rh": 0.05, "Ir": -0.1, "Cu": 0.16}, "charges_of_unlike_sites_e": {"Rh1": 0.12, "Rh2": 0.11, "Rh3": -0.05}, "mean_basin_volumes_Å3": {"Rh": 13.4, "Ir": 14.8, "Cu": 10.9}}, "ground_state": {"method": "r²SCAN", "program": "our DFT code", "energy_above_hull_meV_per_atom": 23, "magnetic_order": "none"}, "run_times": {"this_property": ["Our DFT code, r²SCAN single point with Bader charges (10 atoms, 676 k-points): 57 s on 4 vCPUs (Intel Xeon)."]}}